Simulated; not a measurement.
{"formula": "Bi2O2(SeO4)", "space_group": "Ccce", "property": "point defect", "of": {"defect": "interstitial O"}, "method": {"name": "HSE06 supercell at one k-point, with the atoms held where r²SCAN left them after a search in PBEsol, and corrected for its size", "program": "VASP 6.6.1, with our DFT code for the band gap and the permittivities, and pydefect 0.10.1 for the correction"}, "notes": ["Charges from +4 to −2 were calculated, in a supercell of 72 atoms whose images lie 10.0 Å apart. There, at one mean-value k-point, away from Γ, VASP relaxed 28 defect structures with PBEsol, and then, with r²SCAN, the best at each charge that the defect held. A relaxation stops, often at its first step in the second functional, once it is predicted to gain under 4 meV more in the first or 8 meV in the second, and that gain is counted. One that runs out of steps may have up to 50 meV left. The size correction (after Kumagai and Oba) uses a static permittivity of 23 to 63 by axis.", "Each charge's spin was chosen at a k-point that splits degenerate levels, and in PBEsol unless another came close there, so a higher one may be the true one. Only its likeliest places were calculated, so a lower one may have been missed. Only the nearest neighbours are listed, so longer bonds may be left out.", "The remaining notes are on the crystal's structure and ground state.", "With spin–orbit coupling a gap in r²SCAN is usually too narrow, so it needn't be nearer the real one than the gap without."], "caution": "Some of these results are doubtful; see the notes after them.", "structure": {"origin_choice": 2, "cell": {"a": 5.727, "b": 15.221, "c": 5.746}, "sites": [["Bi", "8f", 0, 0.5788, 0.25], ["Se", "4a", 0, 0.25, 0.25], ["O", "8h", 0.25, 0, 0.0116], ["O", "16i", 0.1569, 0.1803, 0.4063]], "relaxed_in": "r²SCAN", "starting_structure": "a guess, made by putting other elements into another crystal's structure, and relaxing or resizing it with learned potentials"}, "values": {"host_band_gap_eV": 3.53, "stable_charges": null, "transition_levels": [{"charges": "+4/+2", "above_valence_band_eV": null, "below_conduction_band_eV": null}, {"charges": "+2/+1", "above_valence_band_eV": 0.29, "below_conduction_band_eV": 3.24}, {"charges": "+1/0", "above_valence_band_eV": 0.7, "below_conduction_band_eV": 2.83}, {"charges": "0/-2", "above_valence_band_eV": 2.04, "below_conduction_band_eV": 1.49}]}, "ground_state": {"method": "r²SCAN", "program": "our DFT code", "energy_above_hull_meV_per_atom": 9, "magnetic_order": "none"}, "notes_on_the_results": {"notes": ["VASP then ran HSE06 on seven of the defect's structures and on the perfect cell, with the atoms held. Those are the states that were stable in r²SCAN or might become so, and the hybrid hasn't tested any other charge. The valence-band top is the perfect cell's highest level, moved by r²SCAN's step from its k-point to the true top, and the gap of 3.5 eV is HSE06's by our DFT code. These values leave out spin–orbit coupling, which narrows the ground state's gap by 0.48 eV.", "The study in r²SCAN has these doubts. At a charge of +4, but for the move of the valence-band top to HSE06's, holes are bound hardly more deeply than in the perfect crystal, if at all, and may lie on the host. So that charge isn't counted. The charge +3 misses being stable by 0.49 eV. But its hole is taken to move with the valence-band top from r²SCAN to HSE06, which adds 0.53 eV, while those at +4 aren't, in much the same structure. So it may be stable, and its energy and levels aren't settled. Whether a charge more positive than +2 is stable isn't known, since that turns on an energy that this method can't give. The hybrid ran only on its structures, so a level beside a charge of +4 isn't settled here either.", "As the Fermi level rises through the gap, the defect's charge seems to go from +4 to +2, then +1, then 0, then −2. (+4/+2) isn't settled, and came out 0.18 eV above the valence-band top and 3.35 eV below the conduction-band bottom. It takes more than one electron at once, but there the charge +3 lies 0.06 eV higher, so near that a negative U isn't shown. (+2/+1) lies 0.29 eV above the valence-band top and 3.24 eV below the conduction-band bottom. (+1/0) lies 0.70 eV above the valence-band top and 2.83 eV below the conduction-band bottom. (0/−2) lies 2.04 eV above the valence-band top and 1.49 eV below the conduction-band bottom. It takes more than one electron at once (negative U), and there the charge −1 lies 0.65 eV higher.", "Counting from the valence-band top, the study from r²SCAN's energies, in the same gap, has (+4/+2) at 0.48 eV; (+2/+1) at 0.58 eV; (+1/0) at 0.81 eV; (0/−2) at 1.95 eV. Not all of that study's levels are settled.", "At a charge of −2, it has 3 Bi at 2.17 to 2.25 Å and 5 O at 2.36 to 2.50 Å. At a charge of 0, it has 1 O at 1.46 Å. At a charge of +1, with one unpaired electron and 74% of the atoms' spin on two O, it has 1 O at 1.36 Å. At a charge of +2, with two unpaired electrons and 54% of the atoms' spin on three O, it has 1 O at 1.34 Å. At a charge of +4, it has 1 O at 1.34 Å.", "At a charge of +1, HSE06 leaves a force of 1.7 eV/Å, net of any in the perfect cell, on an atom, so that state might gain up to some tenths of an eV by relaxing.", "That near the valence-band top, and at so high a charge, (+4/+2) and (+2/+1) may not lie in the gap at all, given the error of the correction for the cell's size.", "In the study in r²SCAN, the last hole at a charge of +2 is bound hardly more deeply, if at all, than one that traps itself in the perfect crystal, which gains 0.65 eV with its self-interaction avoided. So it may belong or pass to the host, and that charge may not be stable. In such a compound of Bi, HSE06's gap may be too wide as well as too narrow, and the levels' depths err with it.", "The remaining notes are on the crystal's structure and ground state.", "Without spin–orbit coupling, a wide gap in r²SCAN of an oxide of Bi is typically within about 10% of the measured edge of absorption."], "on_the_method": {"known_error": "This sort of defect wasn't checked systematically, but donors' levels deeper than 0.1 eV were 0.3 eV from measured ones on average, and anion vacancies' 0.5 eV."}}, "run_times": {"this_property": ["Our DFT code, r²SCAN single point, 2 runs (18 atoms): 10 s (36 k-points) and 22 s (160 k-points) on 4 vCPUs (AMD EPYC).", "Our DFT code, HSE06 single point with band energies (18 atoms, 36 k-points, bands at 3 k-points): 70 s on 16 vCPUs (AMD EPYC).", "Our DFT code, r²SCAN single point with band energies (18 atoms, 72 k-points, bands at 4 k-points): 17 s on 4 vCPUs (AMD EPYC).", "Our DFT code, r²SCAN DFPT Γ-point phonons, permittivity and Born charges with their ground state (18 atoms, 75 k-points, further k-points of its own for the field's response): 56 s on 16 vCPUs (AMD EPYC).", "pydefect, finite-size charge corrections, 33 runs: 2 to 3 s each on 4 vCPUs (AMD EPYC), summing to 79 s.", "Its runs, timed or not, include those on the perfect crystal, and the semilocal search for the defect's structures."]}}